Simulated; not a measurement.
{"formula": "YbHgSn", "space_group": "P6_3mc", "property": "plasma frequency and Fermi velocity", "method": {"name": "r²SCAN", "program": "The DFT code and BoltzTraP2 26.3.1", "known_error": "In our tests on 28 metals, its plasma frequencies missed the measured ones by 13% in the median and were mostly too high, most of all in the magnets Fe and FeSn, at 1.7 and 2.6 times the measured."}, "notes": ["BoltzTraP2 interpolated the bands from 280 irreducible k-points. The sums over the Fermi surface are at 300 K, without spin–orbit coupling. The plasma frequency is Drude's, unscreened. All electrons are taken to have one mean free path λ, which isn't calculated. Correlations that make electrons heavier are left out.", "The remaining notes are on the crystal's structure and ground state.", "r²SCAN binds trivalent Yb too weakly, by about 0.6 eV for each Yb atom beyond its usual error, and divalent YbCl₂ by 0.4, in our tests against measurement. It also puts Yb's filled 4f levels too high, which narrows the gap of a compound of divalent Yb or closes it."], "caution": "The crystal's structure or ground state is in some doubt; see the notes after the results.", "values": {"plasma_frequency_eV": 2.22, "rms_fermi_velocity_1e5_m_per_s": 4.55, "resistivity_times_mean_free_path_1e-16_ohm_m2": 48.4, "lowest_plasma_frequency_eV": 1.49, "highest_plasma_frequency_eV": 2.5, "resistivity_times_mean_free_path_along_best_axis_1e-16_ohm_m2": 39.0, "resistivity_times_mean_free_path_along_worst_axis_1e-16_ohm_m2": 93.3}, "structure": {"cell": {"a": 4.826, "c": 7.649}, "sites": [["Yb", "2a", 0, 0, 0], ["Hg", "2b", "1/3", "2/3", 0.1843], ["Sn", "2b", "1/3", "2/3", 0.7825]], "relaxed_in": "r²SCAN", "starting_structure": "a calculated one from the Materials Project"}, "ground_state": {"method": "r²SCAN", "program": "dft", "energy_above_hull_meV_per_atom": 0, "magnetic_order": "none"}, "notes_on_the_results": {"notes": ["The plasma frequency is 2.50 eV in the ab plane and 1.49 along c, with a root mean square of 2.22. On their own k-mesh, these sums have 0.23 states per eV and atom at the Fermi level.", "The resistivity times λ is 39.0 × 10⁻¹⁶ Ω m² in the ab plane and 93.3 along c, with a harmonic mean of 48.4.", "The remaining notes are on the crystal's structure and ground state.", "Learned potentials relaxed some other structures of this formula and put them higher, and DFT didn't calculate them, so one may still be lower.", "Spin–orbit coupling takes the ground state's density of states at the Fermi level from 0.23 to 0.44 per eV per atom."]}, "run_times": {"this_property": ["r²SCAN single point with band energies, 2 runs (6 atoms, 320 k-points): 30 s (bands at 56 k-points) and 42 s (bands at 120 k-points) on 4 vCPUs (AMD EPYC).", "r²SCAN single point with band energies, 3 runs (6 atoms, 320 k-points): from 19 s (bands at 280 k-points) to 21 s (bands at 320 k-points) on 16 vCPUs (AMD EPYC), summing to 60 s.", "BoltzTraP2, band interpolation and Boltzmann transport, 3 runs (6 atoms, 16 bands): from 11 s (120 irreducible k-points) to 20 s (280 irreducible k-points) on 4 vCPUs (AMD EPYC), summing to 45 s.", "Together these used 24 vCPU-minutes."]}}